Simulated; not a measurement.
{"formula": "K2SrCdBiSb", "space_group": "Pmc2_1", "property": "effective masses", "method": {"name": "r²SCAN+rVV10 without spin–orbit coupling or phonons, as the bare bands' conductivity masses, averaged over each edge's carriers at 300 K", "program": "The DFT code and BoltzTraP2 26.3.1", "known_error": "In our tests on two lead chalcogenides, of whose gaps spin–orbit coupling takes much, masses without it were about four times the measured ones or more."}, "notes": ["A carrier's mass is the harmonic mean over directions.", "The distance to the next band is the least at one k-point, among the states within 0.1 eV of the edge.", "The remaining notes are on the crystal's structure and ground state.", "The ground state's two gaps alone don't show whether spin–orbit coupling has inverted the bands.", "Without spin–orbit coupling, the gap in r²SCAN+rVV10 of a compound of Pb, Bi or Po can be far wider than the real one, as it is in PbTe and Bi₂Te₃.", "With spin–orbit coupling a gap in r²SCAN+rVV10 is usually too narrow, unless the bands are inverted, so it needn't be nearer the real one than the gap without."], "caution": "Some of these results are doubtful; see the notes after them.", "structure": {"cell": {"a": 4.99, "b": 9.947, "c": 8.213}, "sites": [["K", "2a", 0, 0.1663, 0], ["K", "2b", 0.5, 0.0769, 0.3084], ["Sr", "2a", 0, 0.4554, 0.3415], ["Cd", "2b", 0.5, 0.327, 0.6892], ["Bi", "2a", 0, 0.1812, 0.5865], ["Sb", "2b", 0.5, 0.3918, 0.0564]], "relaxed_in": "r²SCAN+rVV10", "starting_structure": "a calculated one from the Open Quantum Materials Database"}, "values": {"electron_mass_mₑ": 0.089, "electron_masses_by_direction_mₑ": {"along a": 0.064, "along c": 0.093, "along b": 0.13}, "electron_density_of_states_mass_mₑ": 0.082, "effective_density_of_conduction_states_at_300_K_per_cm3": 5.9e+17, "conduction_bottom_at": "Γ", "distance_to_the_next_conduction_band_eV": 0.99, "hole_mass_mₑ": 0.52, "hole_masses_by_direction_mₑ": {"along c": 0.36, "along a": 0.4, "along b": 2.2}, "hole_density_of_states_mass_mₑ": 0.87, "effective_density_of_valence_states_at_300_K_per_cm3": 2e+19, "valence_top_at": "Γ", "distance_to_the_next_valence_band_eV": 0.0}, "ground_state": {"method": "r²SCAN+rVV10", "program": "dft", "energy_above_hull_meV_per_atom": 0, "magnetic_order": "none"}, "notes_on_the_results": {"notes": ["Spin–orbit coupling, which is left out, takes much of HSE06's gap, so the real masses may be far from these, and even several times lighter.", "Spin–orbit coupling may invert these bands, which would make these masses false."]}, "run_times": {"this_property": ["r²SCAN+rVV10 single point with band energies, 6 runs (12 atoms, 60 k-points): from 11 s (bands at 36 k-points) to 62 s (bands at 320 k-points) on 16 vCPUs (Intel Xeon), summing to 4.0 min.", "r²SCAN+rVV10 single point with band energies (12 atoms, 60 k-points, bands at 1 k-point): 26 s on 4 vCPUs (Intel Xeon).", "BoltzTraP2, band interpolation and Boltzmann transport (12 atoms, 4 bands, 588 irreducible k-points): 12 s on 4 vCPUs (Intel Xeon).", "Together these used 66 vCPU-minutes."]}}